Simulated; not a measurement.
{"formula": "La2IrAu3Ga4", "space_group": "P-4m2", "property": "Bader charges", "method": {"name": "r²SCAN, with Bader's analysis of the density", "program": "our DFT code", "known_error": "In our tests on over 100 crystals, our DFT code's and VASP's mean charges of an element differed by 0.01 e in the median, and by about 0.3 e at most, in perchlorates, where our DFT code's match a calculation with all the electrons."}, "notes": ["Sites are numbered by element in the order of the structure's list, and are given only where an element's atoms differ by 0.05 e or more.", "A Bader charge is not an oxidation state: in a salt it's usually smaller, and in an alloy it also counts how the atoms share the space.", "Our own script averages the atoms' charges, and gives any maximum of the density on a bond between two like atoms of a non-metal or metalloid to those atoms.", "Electrons between the atoms, as in an electride, count as an atom's unless the density has a maximum there.", "The values leave out spin–orbit coupling."], "structure": {"cell": {"a": 4.381, "c": 10.561}, "sites": [["La", "2g", 0, 0.5, 0.249], ["Ir", "1a", 0, 0, 0], ["Au", "1b", 0.5, 0.5, 0], ["Au", "2g", 0, 0.5, 0.6347], ["Ga", "1c", 0.5, 0.5, 0.5], ["Ga", "1d", 0, 0, 0.5], ["Ga", "2g", 0, 0.5, 0.8762]], "relaxed_in": "r²SCAN", "starting_structure": "a calculated one from the Alexandria database"}, "values": {"mean_charges_e": {"La": 1.66, "Ir": -1.08, "Au": -1.19, "Ga": 0.34}, "charges_of_unlike_sites_e": {"Au1": -0.87, "Au2": -1.36, "Ga1": 0.31, "Ga2": 0.3, "Ga3": 0.37}, "mean_basin_volumes_Å3": {"La": 21.9, "Ir": 23.9, "Au": 24.9, "Ga": 15.1}}, "ground_state": {"method": "r²SCAN", "program": "our DFT code", "energy_above_hull_meV_per_atom": 38, "magnetic_order": "none"}, "run_times": {"this_property": ["Our DFT code, r²SCAN single point with Bader charges (10 atoms, 432 k-points): 46 s on 4 vCPUs (AMD EPYC)."]}}